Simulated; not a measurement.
{"formula": "Si2(CN2)N2", "space_group": "Aea2", "property": "point defect", "of": {"defect": "Ta on C's site"}, "method": {"name": "r²SCAN supercell at one k-point, searched from several starting structures in PBEsol, corrected for its size, and set against HSE06's band edges, with the energies of the states that are stable or nearly so from a larger supercell of 168 atoms", "program": "VASP 6.6.1, with our DFT code for the band edges and the permittivity, and pydefect 0.10.1 for the correction", "known_error": "Twenty-nine levels of Ti to Cu, nearly all in tetrahedral semiconductors, were 0.2 eV from measured ones on average, but both in gaps of over 3.5 eV were 0.8 too high; formation energies were 0.5 eV off for Schottky and Frenkel pairs, nearly all in halides, and a like calculation of neutral oxygen vacancies was 0.8 eV off; those tests had no larger supercell and no 4d or 5d guest."}, "notes": ["Charges from +2 to −3 were calculated, in a supercell of 84 atoms whose images lie 10.9 Å apart. There, at one mean-value k-point, away from Γ, VASP relaxed 25 defect structures with PBEsol, and then, with r²SCAN, the best at each charge that the defect held. A relaxation stops, often at its first step in the second functional, once it is predicted to gain under 4 meV more in the first or 8 meV in the second, and that gain is counted. One that runs out of steps may have up to 50 meV left. The size correction (after Kumagai and Oba) uses a static permittivity of 4.9 to 8.8 by axis.", "Where Ta has a partly filled d or f shell, its levels are less sure, since r²SCAN misplaces such a shell.", "Spin–orbit coupling is left out, though it is strong in the 5d shell of Ta, so any level or spin that involves that shell is less sure.", "The remaining notes are on the crystal's structure and ground state.", "The gap in r²SCAN is typically 20 to 30% too narrow, by our tests."], "caution": "Some of these results are doubtful; see the notes after them.", "structure": {"cell": {"a": 5.469, "b": 13.925, "c": 4.85}, "sites": [["Si", "8b", 0.0971, 0.2023, 0], ["C", "4a", 0, 0, 0.0489], ["N", "8b", 0.0286, 0.0856, 0.0551], ["N", "8b", 0.1257, 0.2281, 0.6543]], "relaxed_in": "r²SCAN", "starting_structure": "a calculated one from the Materials Project"}, "values": {"host_band_gap_eV": 5.77, "stable_charges": [1, 0, -1, -3], "further_charges_may_be_stable": true, "transition_levels": [{"charges": "+1/0", "above_valence_band_eV": 3.16, "below_conduction_band_eV": 2.61}, {"charges": "0/-1", "above_valence_band_eV": 3.48, "below_conduction_band_eV": 2.3}, {"charges": "-1/-3", "above_valence_band_eV": 4.32, "below_conduction_band_eV": 1.46}], "formation_energy_with_fermi_level_at_valence_band_top_eV": {"+1": 1.74, "0": 4.9, "-1": 8.38, "-2": 12.72, "-3": 17.01}, "formation_energy_with_fermi_level_in_mid_gap_eV": 4.63, "growth_for_these_energies": {"chemical_potentials_from_elements_at_0_K_eV": {"Ta": -3.4, "C": 0.0}, "in_equilibrium_with": ["the phases into which the crystal would decompose, in its place", "elemental C", "solid Ta₃N₅ from the Materials Project"]}, "unpaired_electrons": {"+1": 0, "0": 1, "-1": 0, "-3": 0}, "capture_of_a_carrier": {"charge_before": 0, "captures": "hole", "zero_phonon_line_eV": 3.16, "relaxation_energy_eV": 1.71, "mean_phonon_energy_meV": 81, "huang_rhys_factor": 21.0, "classical_barrier_to_nonradiative_capture_eV": 0.31, "emission_peak_if_radiative_eV": 1.45, "emission_width_at_300_K_eV": 0.92}}, "ground_state": {"method": "r²SCAN", "program": "our DFT code", "energy_above_hull_meV_per_atom": 85, "magnetic_order": "none"}, "notes_on_the_results": {"notes": ["Aligned by the mean electrostatic potential, HSE06's valence-band top lies 0.60 eV below r²SCAN's, and its conduction-band bottom 0.24 eV above r²SCAN's, whose gap is 4.93 eV with the supercell's settings. Unless it is said below, a deep level stays put while those edges move, so its depth changes by that edge's shift.", "With r²SCAN, VASP also relaxed the states that are stable or nearly so in a larger supercell, of 168 atoms whose images lie 13.9 Å apart, and corrected them likewise. That changed their energies by −0.11 eV at +2, −0.18 eV at +1, −0.16 eV at 0, −0.01 eV at −1, −0.04 eV at −2 and −0.09 eV at −3. The results include those changes, while the structures, the relaxation that follows a capture and any other state's energy are the first cell's. Counting from the valence-band top, the first cell alone gave (+2/+1) at 0.21 eV; (+1/0) at 3.14 eV; (0/−1) at 3.33 eV; (−1/−3) at 4.36 eV. Not all of that is settled. A still larger cell might move (0/−1) and the formation energy by up to as much again, either way.", "The level (−1/−3) takes more than one electron at once, but there the charge −2 lies 0.03 eV higher, so near that a negative U isn't shown.", "At a charge of +1, it has 2 N at 1.80 to 1.82 Å, where C had 2 N at 1.20 Å, and lies 1.2 Å off the site, and 2 N atoms have moved 0.6 to 0.8 Å towards the defect's site. At a charge of 0, with one unpaired electron and 53% of the atoms' spin on one N and one C, it has 3 N at 1.82 to 2.20 Å, where C had 2 N at 1.20 Å, and lies 1.2 Å off the site, and 2 N atoms have moved 0.7 to 0.8 Å towards the defect's site. At a charge of +2, with one unpaired electron and 65% of the atoms' spin on two N, it has 2 N at 1.77 to 1.89 Å, where C had 2 N at 1.20 Å, and lies 1.3 Å off the site, and 2 N atoms have moved 0.6 to 0.8 Å towards the defect's site. At a charge of −1, it has 2 N at 1.80 to 1.84 Å and 1 C at 2.14 Å, where C had 2 N at 1.20 Å, and lies 1.4 Å off the site. At a charge of −3, it has 2 N at 1.84 Å and 1 C at 2.22 Å, where C had 2 N at 1.20 Å, and lies 1.3 Å off the site.", "By these energies the crystal can't form from N₂ at 1000 K and 1 bar (−1.03 eV for N), so, of the growths that its competing phases allow, the one that needs the least of that gas is taken, whether or not it is the best. These energies put the crystal 82 meV per atom above its competing phases of other formulas, so it is taken as level with them, which narrows the chemical potentials' range or fixes them.", "At a charge of 0 the defect can capture a hole from the valence-band top, which frees 3.16 eV. The atoms then move, by 2.5 amu^½ Å in mass-weighted distance, and give 1.71 eV to phonons, so the emission peaks at 1.45 eV. Of that relaxation, 0.23 eV is the correction for the cell's size, mostly for the ions' polarisation beyond it. The motion and its forces are only those within the cell. By the forces that set off that motion, the phonons' mean energy is 81 meV, and so the Huang–Rhys factor is 21. That makes the band 0.88 eV wide at half its height in the cold, and 0.92 eV at 300 K. The two states' parabolas cross 0.31 eV up, which is the classical barrier to capture without light. Any error in HSE06's gap passes into these energies. Stiff modes rule the phonons' mean energy, so the Huang–Rhys factor is a lower bound. This isn't the light of a transition within Ta's own d or f shells, which wasn't calculated. The hole is taken from its band's edge, though by this method it first traps itself in this crystal, by 0.30 eV, which would lower the zero-phonon line by as much. In our tests in GaN, this method's emission peaks were 0.15 to 0.9 eV too low.", "At a charge of +2 the last hole lies on the host, is repelled by the defect, and is bound by less than the valence-band top moves from r²SCAN to HSE06, so that charge isn't counted. Whether a charge more positive than +1 is stable isn't known, since that turns on an energy that this method can't give.", "These numbers aren't settled, and are only for information. With the Fermi level at the valence-band top, the formation energy came out at 1.60 eV at a charge of +2. Counted from the valence-band top, the runs put the level (+2/+1) at 0.14 eV.", "With the Fermi level less than 0.10 eV below the conduction-band bottom its energy is below zero, so it would form until it had pushed the Fermi level back. No growth is in equilibrium with so unstable a crystal. Its own atoms' chemical potentials are on average 0.08 eV higher than those that are used, and one element's may be many times that, which would shift the formation energies, but not the levels. The supercell's shape and volume were held, and the strain around this Ta reaches its images, so the formation energies may be too high or too low.", "The size correction reaches 2.2 eV in the first supercell, so the energy at a charge of −3 is less sure. By this method, the last electron at a charge of −3 is bound hardly more deeply, if at all, than one that traps itself in the perfect crystal, which gains 1.38 eV with its self-interaction avoided. So it may belong or pass to the host, and that charge may not be stable. Each charge's spin was chosen at a k-point that splits degenerate levels, and in PBEsol unless another came close there, so a higher one may be the true one. Only the nearest neighbours are listed, so longer bonds may be left out. HSE06 often makes so wide a gap too narrow, by a few tenths of an eV or, in the widest, by over 2 eV, so levels may lie further from one edge or both than is given, and one just inside the true gap may be missed. The edges' error also passes into the formation energies of charged states, and of those with a shallow or localised carrier.", "The functionals r²SCAN, HSE06 and DD-RSH-CAM agree that this defect can turn positive (a donor level) or negative (an acceptor level), and that it is stable at a charge of +1, 0, −1 and −3. A level counts here however deep it is, and needn't dope the crystal. Further charges may be stable in r²SCAN and DD-RSH-CAM. Of the levels that can be compared, (−1/−3) differs most: r²SCAN, HSE06 and DD-RSH-CAM put it 75%, 75% and 71% of the way up their gaps, and differ by 4% of the gap. These results aren't independent: each hybrid starts from r²SCAN's structures and spins and tries no other charge, and r²SCAN takes HSE06's band edges.", "Across a series of dopants on C's site in this crystal, r²SCAN, HSE06 and DD-RSH-CAM only partly agree on the trend of the levels that all three give as values. Among 9 dopants, 21 pairs of those levels have the same charges and lie at least 5% of the gap apart in some functional, and all three put 16 of these pairs in the same order. That leaves out any level that one of them doesn't settle, on which they may agree less. On whether a dopant can turn positive, negative, both or neither anywhere in the gap, they agree for 4 of the 6 whose stable charges all three give."]}, "run_times": {"this_property": ["Our DFT code, r²SCAN single point (14 atoms, 75 k-points): 8 s on 4 vCPUs (AMD EPYC).", "Our DFT code, HSE06 single point with band energies (14 atoms, 36 k-points, bands at 5 k-points): 26 s on 16 vCPUs (AMD EPYC).", "Our DFT code, r²SCAN single point with band energies (14 atoms, 144 k-points, bands at 4 k-points): 12 s on 4 vCPUs (AMD EPYC).", "Our DFT code, r²SCAN DFPT Γ-point phonons, permittivity and Born charges with their ground state (14 atoms, 75 k-points, further k-points of its own for the field's response): 12 s on 16 vCPUs (AMD EPYC).", "pydefect, finite-size charge corrections, 32 runs: 2 to 3 s each on 4 vCPUs, summing to 77 s.", "Its runs, timed or not, include those on the perfect crystal, and any on an element, but not those behind its hull of competing phases."]}}